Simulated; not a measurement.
{"formula": "CrP2O7", "space_group": "P2_1/c", "property": "band gap", "method": {"name": "HSE06, without phonons or spin–orbit coupling", "program": "dft", "known_error": "In our tests on 44 magnetic insulators of 3d metals, HSE06 missed the measured gap, mostly an edge of absorption, by 0.7 eV on average, and was usually too wide."}, "notes": ["The least direct gap is taken within one spin.", "HSE06 can hold up moments and open a false gap in a compound that is really a metal, as many with one d electron or a mixed valence are.", "Coordinates of k are in the reciprocal axes of the conventional cell.", "The remaining notes are on the crystal's structure and ground state.", "r²SCAN+U can choose the wrong magnetic order, or give one to a crystal that really has none."], "caution": "The crystal's structure or ground state is in some doubt; see the notes after the results.", "values": {"band_gap_eV": 1.92, "gap_type": "indirect, but nearly direct", "valence_top_at": "zone-boundary point k = (0.5, 0.5, 0)", "conduction_bottom_at": "Γ", "least_direct_gap_eV": 1.93, "least_direct_gap_at": "Γ", "sizes_of_the_largest_moments_within_atomic_spheres_μB": {"Cr": 1.7}}, "structure": {"cell": {"a": 8.388, "b": 4.864, "c": 13.454, "beta": 114.42}, "sites": [["Cr", "4e", 0.2434, 0.252, 0.4881], ["P", "4e", 0.1719, 0.7475, 0.6188], ["P", "4e", 0.3395, 0.7487, 0.8717], ["O", "4e", -0.0086, 0.6466, 0.1003], ["O", "4e", 0.168, 0.0501, 0.0836], ["O", "4e", 0.2705, 0.5681, 0.0725], ["O", "4e", 0.2156, 0.5654, 0.3974], ["O", "4e", 0.3243, 0.0521, 0.3966], ["O", "4e", 0.2884, 0.7381, 0.2453], ["O", "4e", 0.4739, 0.1426, 0.0792]], "relaxed_in": "r²SCAN+U (U = 1 eV on Cr)", "starting_structure": "a calculated one from the Materials Project"}, "ground_state": {"method": "r²SCAN+U", "program": "dft", "energy_above_hull_meV_per_atom": 30, "band_gap_eV": 0.29, "magnetic_order": "ferromagnetic", "kind_of_order_is_decided_in_this_method": false}, "notes_on_the_results": {"notes": ["Both edges belong to the majority spin.", "The remaining notes are on the crystal's structure and ground state.", "The crystal's relaxation moved far from the starting structure.", "Another structure of this formula, one from the Materials Project in space group P2_1, lies 6 meV per atom below the crystal.", "The magnetic order is undecided, since the lowest states are too close to rank with confidence.", "The gap depends on the order: in r²SCAN+U and on the same k-points, another state, with opposed spins and no net moment, has a gap that is 0.11 eV wider."]}, "run_times": {"this_property": ["HSE06 single point with band energies, 2 runs (40 atoms, 20 k-points, spin-polarised): 2.2 min (bands at 6 k-points) and 2.8 min (bands at 7 k-points) on 32 vCPUs (Intel Xeon)."]}}